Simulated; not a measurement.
{"formula": "LaCoC2", "space_group": "Amm2", "property": "optical response and colour of a metal", "method": {"name": "r²SCAN", "program": "dft", "known_error": "In our tests on 21 metals, its reflectance near 633 nm missed the measured one by 4 percentage points in the median, but by 19 to 28 in copper, TiN and AuAl₂, and in an earlier test by 38 in VN."}, "notes": ["The spectrum is that of independent particles, without local fields or spin–orbit coupling. The free electrons' damping isn't calculated, but taken as 0.1 eV. The transitions between bands are smeared by 0.1 eV, and their lifetimes, which would smooth peaks and dips, are left out.", "A reflectance is a flat surface's at normal incidence, and the colour is that of its mirror reflection in daylight. They and ε are means over polarisations. The film is free-standing and has that mean ε, and the sunlight is AM1.5G. The sphere is far smaller than the wavelength, and a value for a range is a mean over photon energy. The dip is the lowest clear local minimum from 390 to 750 nm, and its place is only rough.", "r²SCAN misplaces the f levels of La, so the transitions from or to them are unreliable.", "The lowest plasmon is taken as the first energy at which ε₁ rises through zero with an ε₂ under 2, or under 5 if that zero is sharp. The strongest peak of energy loss can lie far higher. Over 8 eV ε₁ often grazes zero, so the plasmon can be many eV wide, and another zero could have counted. Its energy hasn't been tested against measurement.", "The remaining notes are on the crystal's structure and ground state.", "r²SCAN puts the magnetic metals Cr, Fe and Co too low in energy beside many of their compounds, so one that has been made can seem unstable, most of all where that element is among its competing phases."], "values": {"unscreened_plasma_energy_of_free_electrons_eV": 1.54, "least_unscreened_plasma_energy_over_polarisations_eV": 1.45, "polarisation_of_plasmon_and_onset": "none, as they are those of the mean ε", "lowest_plasmon_eV": 13.45, "interband_onset_eV": null, "reflectance_percent": {"450 nm": 42, "550 nm": 42, "633 nm": 40, "650 nm": 39}, "permittivity_at_633_nm": {"ε1": 8.6, "ε2": 13}, "dip_in_reflectance": {"wavelength_nm": 670, "reflectance_percent": 39}, "interband_ε2": {"0.5 eV": 3.7, "0.75 eV": 6.1, "1 eV": 19, "1.25 eV": 24, "1.5 eV": 19, "2 eV": 14, "3 eV": 11, "5 eV": 6.9}, "colour_CIELAB": {"L*": 71, "a*": -2, "b*": 0, "C*": 2}, "sunlight_absorbed_by_an_opaque_piece_percent": 55, "daylight_through_a_10_nm_film_percent": 30, "width_of_hyperbolic_range_eV": 0.0, "absorption_of_a_small_sphere_in_water_um2_per_um3": {"400 to 700 nm": 14, "700 to 1350 nm": 5.4}, "mean_interband_ε2_from_800_to_2500_nm": 15}, "structure": {"cell": {"a": 3.937, "b": 4.528, "c": 6.108}, "sites": [["La", "2a", 0, 0, 0], ["Co", "2b", 0.5, 0, 0.3872], ["C", "4e", 0.5, 0.1513, 0.6919]], "relaxed_in": "r²SCAN", "starting_structure": "a calculated one from the Alexandria database"}, "ground_state": {"method": "r²SCAN", "program": "dft", "energy_above_hull_meV_per_atom": 21, "magnetic_order": "none"}, "notes_on_the_results": {"notes": ["The free electrons' plasma energy is 1.54 eV (1.5 along a, 1.6 along b and 1.6 along c). The mean ε₁ first rises through zero at 0.34 eV, but with an ε₂ of 10 that is too damped to count as a plasmon. The lowest zero that is sharp, or has little loss, is the plasmon at 13.45 eV. By axis, the lowest plasmons are: none under 8 eV (a zero at 0.36 eV is too damped) along a, 7.92 eV (a zero at 0.34 eV is too damped) along b and none under 8 eV (a zero at 0.31 eV is too damped) along c.", "Up to 8 eV, the mean ε₂ of the transitions between bands has local peaks of 24 at 1.2 eV and 7.8 at 5.3 eV. It is already over 1 at 0.3 eV, the lowest energy that is looked at, so no onset is given. A clear window, in which it stays under 1 just above the plasmon, is looked for only where the plasmon lies under 5 eV.", "At 633 nm, by axis, ε is 5.4 + 6.0i along a, 7.5 + 22i along b and 13 + 12i along c. Depending on the polarisation, it reflects 27% along a, 51% along b and 41% along c, a contrast of 23 points by the unrounded values.", "Between 0.5 and 5 eV, a small sphere of it in water absorbs with its most prominent peak at 4.56 eV, where its cross-section for each volume is 46 μm² per μm³ and ε is 0.43 + 7.2i for the polarisation that absorbs most. The sphere's plasmon needs ε₁ near −3.5 and a small ε₂.", "From 6.85 eV to 8 eV, the highest that is looked at, ε₁ is negative for one polarisation and positive for another, and that is the widest of several such stretches. But to count as hyperbolic it has to be larger in size than ε₂ in both, and no such range is 0.05 eV wide. Within that stretch it comes nearest at 7.99 eV, where ε is 1.2 + 5.0i along a, 0.34 + 4.1i along b and −1.4 + 5.0i along c.", "The remaining notes are on the crystal's structure and ground state.", "The crystal lies 21 meV per atom above another structure of this formula, one from the Materials Project in space group Cc."]}, "run_times": {"this_property": ["r²SCAN single point with independent-particle optics (4 atoms, 1,152 k-points, 576-point k-mesh for the optics, 54 bands, k·p interpolation between the k-points): 55 s on 4 vCPUs (Intel Xeon)."]}}